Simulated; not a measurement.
{"formula": "Rh2Zn5", "space_group": "Pbam", "property": "orbital make-up of the electronic states", "method": {"name": "r²SCAN, with Löwdin's projections of the states", "program": "our DFT code", "known_error": "In our tests on 61 crystals, our DFT code and VASP agreed within 0.05 eV on a centre and 1 point on a share nine times in ten, but another choice of orbitals often changes a share by 10 to 60% of itself, and typically moves a centre by 0.1 eV, or by 0.3 for an early metal's d and 0.7 for a metal's p."}, "notes": ["Our DFT code projects the states on free atoms' orbitals, made orthogonal by Löwdin's method, and our own script averages over energy, so counts and shares are approximate.", "A shell's centre is the mean energy of the middle 80% of its filled states, over all its element's atoms, and its marks are the means around their 10% and 90% points. Its count includes its share of the bonds, so a formally empty shell has one too.", "In our tests against measurement (in arXiv:1505.05245 and arXiv:2007.11150), r²SCAN put the d states of Zn and Cd 1.6 to 3.2 eV too high.", "Energies are from the Fermi level, and states are counted down to −12 eV, or −17 for Zn 3d. A shell may have gaps between its marks, so its centre is a mean and needn't be a level. Weight in a distant band can pull a mark far out, and the centre too.", "Densities of states are of both spins, and are converged to about 5%, except beside narrow peaks and in dips. Those at the Fermi level are averaged over about 0.1 eV, so beside a steep edge they take in its tail."], "caution": "Some of these results are doubtful; see the notes after them.", "structure": {"cell": {"a": 5.126, "b": 9.805, "c": 4.043}, "sites": [["Rh", "4g", 0.1398, 0.1451, 0], ["Zn", "2b", 0, 0, 0.5], ["Zn", "4g", 0.1529, 0.4037, 0], ["Zn", "4h", 0.1028, 0.731, 0.5]], "relaxed_in": "r²SCAN", "starting_structure": "a guess, made by putting other elements into another crystal's structure, and relaxing or resizing it with learned potentials"}, "values": {"filled_shells": {"Rh 4d": {"electrons_per_atom": 8.9, "centre_eV": -2.7, "lower_mark_eV": -5.2, "upper_mark_eV": -1.3}, "Zn 3d": {"electrons_per_atom": 10.0, "centre_eV": -7.55, "lower_mark_eV": -8.1, "upper_mark_eV": -6.9}}, "states_at_the_fermi_level_per_eV_per_atom": 0.33, "mean_states_per_eV_per_atom_in_ranges_from_the_fermi_level": {"−1.5 to 0 eV": 0.36, "−0.3 to 0 eV": 0.23, "0 to 0.3 eV": 0.38, "0 to 1.5 eV": 0.32}, "shares_at_the_fermi_level_percent": {"Rh 4d": 40, "Zn 3d": 1, "the rest": 59}, "states_at_the_fermi_level_per_eV_per_atom_of_its_element": {"Rh 4d": 0.45, "Zn 3d": 0.007}}, "ground_state": {"method": "r²SCAN", "program": "our DFT code", "energy_above_hull_meV_per_atom": 0, "magnetic_order": "none"}, "notes_on_the_results": {"notes": ["Within 1.5 eV of the Fermi level the density of states, per eV and atom and averaged over about 0.1 eV, is highest (0.69) at −1.15 eV. Within 1.5 eV of the Fermi level it is lowest (0.21) at −0.20 eV.", "The rest of the states lies in shells that aren't named, such as most elements' outer s, or in no orbital, as between the atoms. At the Fermi level it is so large that the named shells are a poor description. Most metals' empty p shells aren't projected on, so their neighbours' counts and shares take in part of that weight."]}, "run_times": {"this_property": ["Our DFT code, r²SCAN single point with density of states (14 atoms, 252 k-points, 1,456-point k-mesh for the density of states): 33 s on 16 vCPUs (AMD EPYC)."]}}